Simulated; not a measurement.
{"formula": "NaAlH3", "space_group": "Imm2", "property": "band gap", "method": {"name": "HSE06, without phonons or spin–orbit coupling, but for the values that name the coupling", "program": "dft", "known_error": "In our tests on 150 semiconductors to which it gave 1 to 4 eV, HSE06 missed the measured gap by 0.3 eV on average, and was up to about 1 eV too narrow in ionic ones."}, "notes": ["HSE06's band edges were sought on its k-mesh, at points where the ground state's bands lie at or near their edges, and where its own levels pointed to a narrower gap. So a place that symmetry doesn't fix is usually taken from those bands, and is only rough.", "Coordinates of k are in the reciprocal axes of the conventional cell."], "values": {"band_gap_eV": 3.17, "gap_type": "indirect", "valence_top_at": "zone-boundary point k = (0.5, 0, 0.5)", "conduction_bottom_at": "zone-boundary point k = (0, 0.5, 0.5)", "least_direct_gap_eV": 3.85, "least_direct_gap_at": "near k = (0.33, 0.5, 0.5)", "band_gap_with_spin_orbit_eV": 3.17}, "structure": {"cell": {"a": 6.821, "b": 9.275, "c": 4.544}, "sites": [["Na", "4d", 0, 0.1847, 0], ["Al", "4c", 0.308, 0, 0.4277], ["H", "4c", 0.2077, 0, 0.1006], ["H", "8e", 0.2145, 0.1468, 0.5754]], "relaxed_in": "r²SCAN", "starting_structure": "a calculated one from the Alexandria database"}, "ground_state": {"method": "r²SCAN", "program": "dft", "energy_above_hull_meV_per_atom": 55, "band_gap_eV": 2.69, "magnetic_order": "none"}, "notes_on_the_results": {"notes": ["Spin–orbit coupling doesn't change the gap in r²SCAN on this structure, and so is taken not to change HSE06's."]}, "run_times": {"this_property": ["HSE06 single point with band energies (10 atoms, 75 k-points, bands at 5 k-points): 22 s on 16 vCPUs (Intel Xeon).", "r²SCAN+SOC single point with band energies (10 atoms, 72 k-points, with a search for the band edges over many further k-points): 11 s on 16 vCPUs (Intel Xeon).", "Together these used 8.8 vCPU-minutes.", "Of these, the runs added for a study of the band edges with spin–orbit coupling (methods run: r²SCAN+SOC) used 2.9 vCPU-minutes.", "A calculation may also rest on runs that weren't added for it."]}}